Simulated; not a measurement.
{"formula": "BaCuInF7", "space_group": "C2/c", "property": "pair of antisites", "of": {"defect": "Cu and In on each other's sites", "charge": 0}, "method": {"name": "r²SCAN supercell, relaxed in a fixed cell", "program": "dft", "known_error": "It wasn't checked against measurement; in our tests larger cells changed it by up to 0.52 eV, and may change it by more where the two atoms aren't neighbours or leave their sites."}, "notes": ["Two nearby atoms of unlike elements, from among Ba, Cu and In, were exchanged in an antiferromagnetic supercell of 120 atoms that repeats every 12.3 Å, and all atoms were relaxed in the fixed cell.", "Only the neutral defect was calculated, though in a crystal with a gap a charged one may cost less.", "The remaining notes are on the crystal's structure and ground state.", "r²SCAN can choose the wrong magnetic order, or give one to a crystal that really has none."], "caution": "The crystal's structure or ground state is in some doubt; see the notes after the results.", "structure": {"cell": {"a": 9.583, "b": 9.581, "c": 7.747, "beta": 126.76}, "sites": [["Ba", "4e", 0, 0.3882, 0.25], ["Cu", "4c", 0.25, 0.25, 0], ["In", "4a", 0, 0, 0], ["F", "4e", 0, 0.9019, 0.25], ["F", "8f", 0.116, 0.3848, 0.0101], ["F", "8f", 0.1428, 0.1532, 0.4962], ["F", "8f", 0.2255, 0.1233, 0.1797]], "relaxed_in": "r²SCAN", "starting_structure": "a calculated one from the Materials Project"}, "values": {"energy_to_exchange_two_nearby_atoms_eV": 0.38}, "ground_state": {"method": "r²SCAN", "program": "dft", "energy_above_hull_meV_per_atom": 9, "magnetic_order": "antiferromagnetic", "kind_of_order_is_decided_in_this_method": false}, "notes_on_the_results": {"notes": ["The cheapest pair is Cu–In (3.39 Å), whose exchange takes 0.38 eV.", "The mean distance to the atoms that were nearest to each site goes from 1.91 to 2.05 Å with In on Cu's site (4 F) and from 2.09 to 2.09 Å with Cu on In's site (6 F, which end at 1.86 to 2.55 Å). Those atoms are each site's nearest before the swap, and needn't be so afterwards.", "The exchanged atoms' moments: Cu +0.8 μB, against +0.8 on its own site. Each is counted in a sphere whose size follows the atom's shortest bond, so part of a change can come from that. The crystal's gap in r²SCAN is 2.21 eV, and the swap leaves 2.0 electrons in it, about 0.4 eV above the valence band. Further filled levels lie up to about 0.3 eV above the valence band.", "A learned potential (PET-OMat) gave DFT its first guess, and found no other low minimum by pushing the atoms around this pair, leaving aside any in which it goes back. Further pairs were relaxed only with that potential, which puts Ba–In (4.19 Å), Ba–Cu (4.10 Å), Ba–Cu (3.99 Å) and Ba–In (4.09 Å) higher, though it can misrank them.", "The remaining notes are on the crystal's structure and ground state.", "The magnetic order is undecided, since the lowest states are too close to rank with confidence.", "The gap depends on the order: in r²SCAN and on the same k-points, another state, with a net moment of 1.0 μB per formula unit, has a gap that is 0.13 eV narrower.", "Without a U, the gap in r²SCAN of a compound with moments on an open d shell can be several times too narrow."]}, "run_times": {"this_property": ["The learned potential PET-OMat, relaxations of a supercell with an antisite pair (120 atoms, 5 defect positions): 2.3 min on 16 vCPUs (AMD EPYC).", "r²SCAN relaxation in a fixed cell, 2 runs (120 atoms, 4 k-points, spin-polarised, 5 steps): 1.8 to 1.9 min each on 16 vCPUs (AMD EPYC).", "r²SCAN single point, 4 runs (spin-polarised): from 11 s (40 atoms, 12 k-points) to 2.1 min (120 atoms, 12 k-points) on 16 vCPUs (AMD EPYC), summing to 3.6 min.", "Together these used 2.6 vCPU-hours.", "Its runs, timed or not, include those on the perfect crystal."]}}